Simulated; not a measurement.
{"step": "Mo(CO)2* → Mo(CO)* + CO*", "face": "Mo(110)", "about": "Part of a network of reactions for the thermal atomic layer deposition of Mo on itself. The slab was cut from the crystal at rev-vdW-DF2's lattice (a = 3.149 Å), and is 6.7 Å thick, with its lowest 50% of atoms held. In rev-vdW-DF2's tests of this slab with Cl, CO and an adatom, a finer k-mesh than the energies' moved an energy of adsorption by up to 0.03 eV (1.5%), a wider cell (where the site was the same) by 0.02 eV (0.8%), and more held layers by 0.02 eV (0.9%), where the percentages are of those energies' mean size. ", "method": "Plane-wave PAW DFT in our DFT code. rev-vdW-DF2 made the structures and vibrations, from starts that learned potentials proposed, and r²SCAN+rVV10, optB88-vdW and RPBE are single points on those structures. optB88-vdW is close kin to rev-vdW-DF2, so their agreement shows little, and RPBE has no dispersion, so it binds large fragments too weakly. A star marks what is adsorbed. Each fragment is alone in its cell on a clean face, where a film that grows is crowded and rough. Energies are electronic, with no zero-point energy unless they say so. The slab is Mo64, with its lowest 32 atoms held, in a cell of 1.12 nm² by 22.5 Å, with a dipole correction. Its k-mesh is 2×2 shifted for structures and 3×3 for energies, which are extrapolated from a Gaussian smearing of 0.2 eV. Each energy had a search for lower electronic states. rev-vdW-DF2's also tested for a magnet, and the other methods have spin only where it found one. Wavenumbers are with the slab held still, so by the reduced mass the stretch of a bond to one of its atoms is too low, by up to about half where that atom is much the lighter. Reactants and products are each at their lowest found, and apart, from runs that aren't among those timed here. Atoms count as bonded within 1.22 times the sum of their covalent radii plus 0.1 Å, and hollows of different stacking aren't told apart.", "search": "The learned potential PET-MAD began 18 scans and 40 guesses with the bonds half made, and refined the lowest, which it also tried at 24 other places. Another learned potential climbed from 32 copies of the lowest tops. DFT tried 4 of the lowest paths, and a lower one may exist. Moves between sites and conformers are taken to be faster than the step. One calculator jumped between all these structures, which is the likely cause of any warning on its trajectory's energy.", "known_errors": ["Against 15 barriers of small molecules on Ru, Rh, Ir and NiAl, derived from measurements (three are those of functionals that match molecular beams, one of them RPBE), the mean absolute error was 0.41 eV (46% of the mean size) in rev-vdW-DF2, 0.50 (55%) in r²SCAN+rVV10, 0.35 (39%) in optB88-vdW and 0.16 (18%) in RPBE. On average rev-vdW-DF2 put the 7 from the gas 0.56 eV (77%) too low, the 5 splittings on the surface 0.29 eV (31%) too low and the 3 recombinations 0.28 eV (22%) too high. In rev-vdW-DF2, 29 differences between them of over 0.2 eV (0.87 on average) were 58% off, and 86% had the right sign. So rev-vdW-DF2 missed our pass mark (0.2 eV and 25%, with differences under 50% off and 85% right in sign). RPBE met it. Trends between faces are barely tested. No measured case had a halogen, a precursor or a large ligand, or was on Mo or a silicide.", "In all 26 whole reactions that were checked against tabulated enthalpies (of metal halides, carbonyls and RuO₄), all four methods put the way from the gaseous precursor to the film too far uphill, by a mean 1.6 to 1.9 eV a molecule (47% to 57% of the mean size). Their spread doesn't show this error, and how it's shared among the steps is unknown.", "A random 162 steps were searched again on PET-MAD alone, about three times as hard and from another seed. In rev-vdW-DF2 its top was over 0.1 eV lower (about 14% of a typical barrier) in 24, and that much higher in 11. Only 10 of the lower ones were converged saddles that lead to the products, and those were at most 0.5 eV lower.", "As a test of the program alone, VASP made r²SCAN+rVV10 single points on the same structures for 1099 steps of smaller fragments without spin. Its barriers differed from our DFT code's by a mean 0.004 eV (0.6% of their mean size), and by at most 0.03."], "outcome": "The top is a saddle that was converged on DFT's forces, with a negative curvature along its mode. DFT relaxations from its two sides gave the structures before and after it. Those could stop at 0.05 eV/Å, so either may be a shelf and no true minimum. The saddle's mode hardly changes the reacting Mo–C distance, so it's mainly another motion, such as a turn, a slide or an approach to the slab.", "top_above_the_reactants_eV": {"rev-vdW-DF2": 0.41, "r²SCAN+rVV10": 0.42, "optB88-vdW": 0.37, "RPBE": 0.39, "range": "0.05 eV, 13% of their mean size (0.05 eV without RPBE)"}, "reaction_energy_eV": {"rev-vdW-DF2": 0.5, "r²SCAN+rVV10": 0.55, "optB88-vdW": 0.44, "RPBE": 0.39, "range": "0.16 eV, 34% of their mean size (0.11 eV without RPBE)", "signs": "agree"}, "rates": {"about": "By transition-state theory, at kT/h over the highest in free energy of the top and the two sides, with no tunnelling, diffusion or count of equivalent paths. Where two fragments meet, a constant is per site, and is to be multiplied by both coverages. The adsorbate's atoms vibrate harmonically on a rigid slab, with imaginary modes and those under 50 cm⁻¹ raised to that, which understates the entropy of what is loosely bound.", "°C": [200, 300, 400], "forward": {"rev-vdW-DF2_zero_point_change_to_the_top_eV": -0.01, "rev-vdW-DF2_prefactor_over_the_top_at_300_°C_per_s": "8.0e+12", "log10_rate_constant_per_s": {"rev-vdW-DF2": [8.6, 9.3, 9.9], "r²SCAN+rVV10": [8.2, 9.3, 9.9], "optB88-vdW": [9.0, 9.7, 10.2], "RPBE": [8.8, 9.6, 10.1], "range": [0.8, 0.4, 0.3], "range_without_RPBE": [0.8, 0.4, 0.3]}}, "backward": {"rev-vdW-DF2_zero_point_change_to_the_top_eV": 0.0, "rev-vdW-DF2_prefactor_over_the_top_at_300_°C_per_s": "9.6e+11", "log10_rate_constant_per_s": {"rev-vdW-DF2": [12.9, 12.7, 12.6], "r²SCAN+rVV10": [13.0, 13.1, 12.9], "optB88-vdW": [12.7, 12.6, 12.5], "RPBE": [12.0, 12.0, 12.0], "range": [1.0, 1.1, 0.9], "range_without_RPBE": [0.3, 0.5, 0.4]}}}, "in_rev-vdW-DF2": {"apart": {"Mo(CO)2*": "Mo to 4 Mo; C to 3 Mo (×2); O to 1 Mo (×2)", "Mo(CO)*": "Mo to 4 Mo; C to 3 Mo; O to 1 Mo", "CO*": "C to 2 Mo; O to 1 Mo"}, "along_the_path": {"before": {"eV_against_the_top_on_the_structures_mesh": -0.06, "parting_Mo1–C4_Å": 2.53, "bonded": "Mo to 4 Mo; C to 3 Mo (×2); O to 1 Mo (×2)"}, "top": {"eV_against_the_top_on_the_structures_mesh": 0.0, "parting_Mo1–C4_Å": 3.05, "bonded": "Mo to 4 Mo; C to 3 Mo (×2); O to 1 Mo (×2)"}, "after": {"eV_against_the_top_on_the_structures_mesh": -0.01, "parting_Mo1–C4_Å": 3.1, "bonded": "Mo to 4 Mo; C to 3 Mo (×2); O to 1 Mo; O to 2 Mo"}}, "at_the_top": {"bonds_to_the_slab_Å": {"Mo1–Mo(s)": [2.42, 2.45, 2.88, 2.94], "C2–Mo(s)": [2.12, 2.3, 2.37], "O3–Mo(s)": [2.07], "C4–Mo(s)": [1.96, 2.3, 2.44], "O5–Mo(s)": [2.31]}, "own_bonds_Å": {"Mo1–C2": 2.08, "C2–O3": 1.31, "C4–O5": 1.25}, "bader_charge_e": -1.88, "bader_charges_e": {"Mo1": 0.33, "C2": -0.12, "O3": -1.05, "C4": 0.07, "O5": -1.11}, "work_function_eV": {"clean": 4.84, "with_it": 4.69}, "d_band_centre_of_the_bonded_atoms_when_clean_eV": -0.21, "largest_move_of_a_slab_atom_Å": 0.22, "wavenumbers_cm-1": "43i 101 130 168 189 209 296 326 364 372 398 442 478 1161 1422", "structure_Å": "Mo1 0.00 0.00 1.91; C2 -0.59 1.98 1.61; O3 -0.32 3.13 2.17; C4 1.33 -2.71 1.49; O5 1.06 -3.77 2.11; Mo(s) -0.97 -1.31 0.08; Mo(s) -1.87 1.23 0.09; Mo(s) 1.85 -1.41 0.11; Mo(s) 0.98 1.17 0.02; Mo(s) 0.00 3.71 0.21; Mo(s) -0.05 -3.90 0.09; Mo(s) 2.81 -4.01 0.05"}}, "notes": ["In rev-vdW-DF2, r²SCAN+rVV10, optB88-vdW the top lies below the reactants or the products, so the barrier is only the rise to the higher of those."], "run_times": ["a search for a fragment's poses with the learned potential PET-MAD (69 atoms): 165 s on 16 vCPUs (AMD EPYC).", "a search for a step's saddles with the learned potential PET-MAD (69 atoms): 306 s on 16 vCPUs (AMD EPYC).", "rev-vdW-DF2 search for a saddle and its ends in our DFT code, with the learned potential PET-MAD choosing the steps, 2 runs (69 atoms): 389 to 727 s each on 16 vCPUs (AMD EPYC).", "rev-vdW-DF2 relaxation of a slab in our DFT code (64 atoms): 29 s on 16 vCPUs (AMD EPYC).", "rev-vdW-DF2 single point on a slab in our DFT code, with a search for lower electronic states, 3 runs (64 to 69 atoms): 19 to 242 s each on 16 vCPUs (AMD EPYC).", "r²SCAN+rVV10 single point on a slab in our DFT code, with a search for lower electronic states, 2 runs (64 to 69 atoms): 121 to 123 s each on 16 vCPUs (AMD EPYC).", "optB88-vdW single point on a slab in our DFT code, with a search for lower electronic states, 2 runs (64 to 69 atoms): 37 to 56 s each on 16 vCPUs (AMD EPYC).", "RPBE single point on a slab in our DFT code, with a search for lower electronic states, 2 runs (64 to 69 atoms): 32 to 39 s each on 16 vCPUs (AMD EPYC).", "searches for saddles and their ends with a learned potential, and not DFT (69 atoms): 17 s on one shared H100.", "rev-vdW-DF2 force constants of an adsorbate by finite differences in our DFT code (69 atoms): 453 s on 16 vCPUs (AMD EPYC)."]}